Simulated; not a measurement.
{"formula": "BaCuScTe2Se", "space_group": "Cmcm", "property": "point defect", "of": {"defect": "F on Se's site"}, "method": {"name": "HSE06 supercell at one k-point, with the atoms held where r²SCAN+rVV10 left them after a search in PBEsol, and corrected for its size", "program": "VASP 6.6.1, with our DFT code for the band gap and the permittivities, and pydefect 0.10.1 for the correction"}, "notes": ["Charges from +1 to −1 were calculated, in a supercell of 48 atoms whose images lie 9.6 Å apart. There, at one mean-value k-point, away from Γ, VASP relaxed eleven defect structures with PBEsol, and then, with r²SCAN+rVV10, the best at each charge that the defect held. A relaxation stops, often at its first step in the second functional, once it is predicted to gain under 4 meV more in the first or 8 meV in the second, and that gain is counted. One that runs out of steps may have up to 50 meV left. The size correction (after Kumagai and Oba) uses a static permittivity of 15 to 25 by axis.", "Only the nearest neighbours are listed, so longer bonds may be left out.", "A shallow level's depth isn't the hybrid's own, since the model takes its mass and permittivity from the study in r²SCAN.", "The remaining notes are on the crystal's structure and ground state.", "r²SCAN+rVV10 puts Cu's and Ag's filled d levels too high, so such a compound's gap is typically 0.6 to 1.1 eV too narrow, and can close.", "With spin–orbit coupling a gap in r²SCAN+rVV10 is usually too narrow, so it needn't be nearer the real one than the gap without."], "caution": "Some of these results are doubtful; see the notes after them.", "structure": {"cell": {"a": 4.225, "b": 14.522, "c": 10.556}, "sites": [["Ba", "4c", 0, 0.2656, 0.25], ["Cu", "4c", 0, 0.5277, 0.25], ["Sc", "4a", 0, 0, 0], ["Te", "8f", 0, 0.3652, 0.5535], ["Se", "4c", 0, 0.9393, 0.25]], "relaxed_in": "r²SCAN+rVV10", "starting_structure": "a calculated one from the Open Quantum Materials Database"}, "values": {"host_band_gap_eV": 1.01, "stable_charges": [1, 0], "further_charges_may_be_stable": true, "transition_levels": [{"charges": "+1/0", "above_valence_band_eV": 1.0, "below_conduction_band_eV": 0.02, "kind": "shallow donor"}]}, "ground_state": {"method": "r²SCAN+rVV10", "program": "our DFT code", "energy_above_hull_meV_per_atom": 4, "magnetic_order": "none"}, "notes_on_the_results": {"notes": ["VASP then ran HSE06 on two of the defect's structures and on the perfect cell, with the atoms held. Those are the states that were stable in r²SCAN or might become so, and the hybrid hasn't tested any other charge. The valence-band top is the perfect cell's highest level, moved by r²SCAN's step from its k-point to the true top, and the gap of 1.0 eV is HSE06's by our DFT code. These values leave out spin–orbit coupling, which narrows the ground state's gap by 0.14 eV.", "As the Fermi level rises through the gap, the defect's charge goes from +1 to 0. (+1/0) is shallow: no deeper state of its electron was found, and a hydrogen-like model with a calculated band mass of 0.5 free-electron masses binds it by roughly 0.018 eV. No negative state was found to be stable in the gap.", "Counting from the valence-band top, the study from r²SCAN+rVV10's energies, in the same gap, has (+1/0) shallow, about 0.018 eV from the conduction-band bottom by a hydrogen-like model.", "At a charge of +1, it has 1 Sc at 2.02 Å and 2 Ba at 2.86 to 2.95 Å, where Se had 2 Cu at 2.47 Å, 2 Sc at 2.78 Å and 2 Ba at 3.29 Å (of which 2 Cu are now 3.47 to 3.52 Å away and 1 Sc is now 4.01 Å away), and lies 0.9 Å off the site, and 2 Cu atoms have moved 0.7 Å away from the defect's site.", "In HSE06 some of the charge is in a band at a charge of 0, so that state is left out.", "At a charge of −1 the extra electrons spread widely from each of the search's usual starting structures that settled in PBEsol, whose conduction band lies too low. So four distorted starting structures were relaxed again at a k-point where that band lies 0.43 eV higher. None gave a settled structure with those electrons localised in the gap. A DX centre isn't ruled out.", "These further numbers aren't settled. A state at a charge of 0 isn't counted, since some of the charge is in a band. If it is counted, then by HSE06's own states, at +1 and 0, (+1/0) lies 0.21 eV inside the conduction band. The energy of so spread an electron depends on the cell. At its one k-point, the perfect crystal's lowest empty level lies 0.40 eV above the conduction-band bottom, and the electron gains up to 0.10 eV by exchange with itself."], "on_the_method": {"known_error": "Twenty donors' levels were 0.13 eV from measured ones on average, but the eight deeper than 0.1 eV were 0.3 off and the worst 1.2."}}, "run_times": {"this_property": ["Our DFT code, r²SCAN single point, 2 runs (12 atoms): 16 s (48 k-points) and 30 s (144 k-points) on 4 vCPUs (AMD EPYC).", "Our DFT code, r²SCAN single point with band energies (12 atoms, 96 k-points, bands at 99 k-points): 16 s on 16 vCPUs (AMD EPYC).", "Our DFT code, r²SCAN single point with band energies (12 atoms, 96 k-points, bands at 8 k-points): 22 s on 4 vCPUs (AMD EPYC).", "Our DFT code, HSE06 single point with band energies (12 atoms, 81 k-points, bands at 1 k-point): 3.4 min on 16 vCPUs (AMD EPYC).", "Our DFT code, HSE06 single point (12 atoms, 81 k-points): 3.7 min on 16 vCPUs (AMD EPYC).", "Our DFT code, r²SCAN single point with band energies (12 atoms, 81 k-points, bands at 4 k-points): 14 s on 4 vCPUs (Intel Xeon).", "Our DFT code, r²SCAN DFPT Γ-point phonons, permittivity and Born charges with their ground state (12 atoms, 96 k-points, 324-point k-mesh for the density and further k-points of its own for the field's response): 3.1 min on 16 vCPUs (AMD EPYC).", "pydefect, finite-size charge corrections, 10 runs: 2 to 3 s each on 4 vCPUs (AMD EPYC), summing to 27 s.", "Its runs, timed or not, include those on the perfect crystal, and the semilocal search for the defect's structures."]}}